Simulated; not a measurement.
{"formula": "CdSiAs2", "space_group": "I-42d", "property": "point defect", "of": {"defect": "interstitial H"}, "method": {"name": "r²SCAN supercell at one k-point, searched from several starting structures in PBEsol, corrected for its size, and set against HSE06's band edges", "program": "VASP 6.6.1, with our DFT code for the band edges and the permittivity, and pydefect 0.10.1 for the correction", "known_error": "Hydrogen's levels were 0.07 eV from measured ones on average in eight semiconductors; formation energies were 0.5 eV off for Schottky and Frenkel pairs, nearly all in halides, and a like calculation of neutral oxygen vacancies was 0.8 eV off."}, "notes": ["Charges from +1 to −1 were calculated, in a supercell of 48 atoms whose images lie 10.8 Å apart. There, at one mean-value k-point, away from Γ, VASP relaxed ten defect structures with PBEsol, and then, with r²SCAN, the best at each charge that the defect held. A relaxation stops, often at its first step in the second functional, once it is predicted to gain under 4 meV more in the first or 8 meV in the second, and that gain is counted. One that runs out of steps may have up to 50 meV left. The size correction (after Kumagai and Oba) uses a static permittivity of 13.5 to 14.1 by axis.", "H₂ is taken as no richer than at 1000 K and 1 bar, and all else is at 0 K.", "Only its likeliest places were calculated, so a lower one may have been missed. Only the nearest neighbours are listed, so longer bonds may be left out."], "values": {"host_band_gap_eV": 1.43, "stable_charges": [1, -1], "transition_levels": [{"charges": "+1/-1", "above_valence_band_eV": 0.84, "below_conduction_band_eV": 0.59}], "formation_energy_with_fermi_level_at_valence_band_top_eV": {"+1": 0.92, "-1": 2.6}, "formation_energy_with_fermi_level_in_mid_gap_eV": 1.64, "growth_for_these_energies": {"favours_the_defect": "most", "chemical_potentials_from_elements_at_0_K_eV": {"H": -0.71}, "in_equilibrium_with": ["H₂ gas at 1000 K and 1 bar"]}}, "structure": {"cell": {"a": 5.918, "c": 10.937}, "sites": [["Cd", "4a", 0, 0, 0], ["Si", "4b", 0, 0, 0.5], ["As", "8d", 0.2905, 0.25, 0.125]], "relaxed_in": "r²SCAN", "starting_structure": "a calculated one from the Materials Project"}, "ground_state": {"method": "r²SCAN", "program": "our DFT code", "energy_above_hull_meV_per_atom": 0, "magnetic_order": "none"}, "notes_on_the_results": {"notes": ["Aligned by the mean electrostatic potential, HSE06's valence-band top lies 0.20 eV below r²SCAN's, and its conduction-band bottom 0.15 eV above r²SCAN's, whose gap is 1.08 eV with the supercell's settings. Unless it is said below, a deep level stays put while those edges move, so its depth changes by that edge's shift.", "The level (+1/−1) takes more than one electron at once (negative U), and there the charge 0 lies 0.58 eV higher by a hydrogen-like estimate.", "At a charge of +1, it has 1 As at 1.53 Å. At a charge of −1, it has 1 Si at 1.51 Å.", "The remaining notes are on the crystal's structure and ground state.", "At its size, the gap in r²SCAN is typically 20 to 40% too narrow, by our tests, and can be under half the real one."]}, "run_times": {"this_property": ["Our DFT code, r²SCAN single point (8 atoms, 75 k-points): 4 s on 4 vCPUs (AMD EPYC).", "Our DFT code, HSE06 single point with band energies (8 atoms, 75 k-points, bands at 4 k-points): 55 s on 16 vCPUs (Intel Xeon).", "Our DFT code, r²SCAN single point with band energies (8 atoms, 5×5×5 k-mesh, bands at 4 k-points): 9 s on 4 vCPUs (AMD EPYC).", "Our DFT code, r²SCAN DFPT Γ-point phonons, permittivity and Born charges with their ground state (8 atoms, 147 k-points, 147-point k-mesh for the density and further k-points of its own for the field's response): 3.1 min on 4 vCPUs (Intel Xeon 6975P-C).", "pydefect, finite-size charge corrections, 10 runs: 2 to 3 s each on 4 vCPUs, summing to 22 s.", "Its runs, timed or not, include those on the perfect crystal, and any on an element, but not those behind its hull of competing phases."]}}